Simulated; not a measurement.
{"formula": "Sr8PtSi2O14", "space_group": "C2", "property": "point defect", "of": {"defect": "P on Si's site"}, "method": {"name": "r²SCAN supercell at one k-point, searched from several starting structures in PBEsol, corrected for its size, and set against HSE06's band edges", "program": "VASP 6.6.1, with our DFT code for the band edges and the permittivity, and pydefect 0.10.1 for the correction", "known_error": "Twenty donors' levels were 0.15 eV from measured ones on average, but the seven deeper than 0.1 eV were 0.4 off and the worst 1.4; formation energies were 0.5 eV off for Schottky and Frenkel pairs, nearly all in halides, and a like calculation of neutral oxygen vacancies was 0.8 eV off."}, "notes": ["Charges from +1 to −1 were calculated, in a supercell of 100 atoms whose images lie 10.1 Å apart. There, at one mean-value k-point, away from Γ, VASP relaxed eleven defect structures with PBEsol, and then, with r²SCAN, the best at each charge that the defect held. A relaxation stops, often at its first step in the second functional, once it is predicted to gain under 4 meV more in the first or 8 meV in the second, and that gain is counted. One that runs out of steps may have up to 50 meV left. The size correction (after Kumagai and Oba) uses a static permittivity of 12.1 to 19.3 by axis.", "The band edges are HSE06's, by our DFT code, 4.0 eV apart. Aligned by the mean electrostatic potential, HSE06's valence-band top lies 0.89 eV below r²SCAN's, and its conduction-band bottom 0.47 eV above r²SCAN's, whose gap is 2.67 eV with the supercell's settings. These values leave out spin–orbit coupling, which narrows the ground state's gap by 0.10 eV. Unless it is said below, a deep level stays put while those edges move, so its depth changes by that edge's shift.", "Only the nearest neighbours are listed, so longer bonds may be left out.", "The remaining notes are on the crystal's structure and ground state.", "In our tests on compounds of Rh, Ir, Pd, Pt or Au with oxygen or a halogen, the gap in r²SCAN was typically 30 to 50% narrower than HSE06's, which may itself be too wide."], "caution": "Some of these results are doubtful; see the notes after them.", "structure": {"cell": {"a": 18.93, "b": 5.729, "c": 7.183, "beta": 110.54}, "sites": [["Sr", "4c", 0.0225, 0, 0.8007], ["Sr", "4c", 0.0924, 0.4808, 0.4596], ["Sr", "4c", 0.167, 0.5014, 0.9956], ["Sr", "4c", 0.1852, 0.9958, 0.292], ["Pt", "2a", 0, 0.5003, 0], ["Si", "4c", 0.1712, 0.9787, 0.7063], ["O", "4c", 0.0383, 0.5033, 0.7598], ["O", "4c", 0.0802, 0.261, 0.1414], ["O", "4c", 0.0799, 0.7381, 0.1406], ["O", "4c", 0.0874, 0.0205, 0.541], ["O", "4c", 0.1737, 0.0283, 0.9315], ["O", "4c", 0.1974, 0.7086, 0.6965], ["O", "4c", 0.2302, 0.1551, 0.6565]], "relaxed_in": "r²SCAN", "starting_structure": "a calculated one from the Materials Project"}, "values": {"stable_charges": null, "transition_levels": null, "formation_energy_with_fermi_level_at_valence_band_top_eV": null, "formation_energy_with_fermi_level_in_mid_gap_eV": null}, "ground_state": {"method": "r²SCAN", "program": "our DFT code", "energy_above_hull_meV_per_atom": 3, "magnetic_order": "none"}, "notes_on_the_results": {"notes": ["The defect's levels aren't settled, since at a charge of −1 a run didn't finish or didn't settle.", "The study goes on without counting those runs of the defect, so none of the numbers below is settled. As the Fermi level rises through the gap, the defect's charge goes from +1 to 0. (+1/0) lies 2.56 eV above the valence-band top and 1.47 eV below the conduction-band bottom. A missing state could only deepen the donor level.", "At a charge of +1, it has 4 O at 1.54 Å, where Si had 4 O at 1.63 Å. At a charge of 0, with one unpaired electron and 55% of the atoms' spin on one Pt, it has 4 O at 1.54 Å, where Si had 4 O at 1.63 Å.", "Formation energy, not settled: 0.64 eV with the Fermi level in mid-gap (−1.38 eV at the valence-band top and 1.19 eV at the conduction-band bottom), under the conditions of growth that favour the defect most, with chemical potentials, counted from the elements at 0 K, of −7.16 eV for P and −7.60 eV for Si, in equilibrium with elemental Pt, solid Sr₄PtO₆ from the Materials Project, solid Sr₂SiO₄ from the Materials Project, solid SrO from the Materials Project and solid Sr₃(PO₄)₂ from the Materials Project. Where the energy is below zero, the defect would form until it had moved the Fermi level. These energies put the crystal 3 meV per atom above its competing phases of other formulas, which is within the functional's error, so it is taken as level with them, which narrows the chemical potentials' range or fixes them.", "At a charge of 0 the defect can capture a hole from the valence-band top, which frees 2.56 eV. Its luminescence isn't settled, since with the atoms held the charge of +1 didn't stay on the defect, so these numbers are only for information. The atoms then move, by 4.1 amu^½ Å in mass-weighted distance, and give 1.59 eV to phonons, so the emission peaks at 0.97 eV. Of that relaxation, 0.25 eV is the correction for the cell's size, mostly for the ions' polarisation beyond it. The motion and its forces are only those within the cell. By the forces that set off that motion, the phonons' mean energy is 36 meV, and so the Huang–Rhys factor is 44. That makes the band 0.56 eV wide at half its height in the cold, and 0.73 eV at 300 K. The two states' parabolas cross 0.15 eV up, which is the classical barrier to capture without light. Any error in HSE06's gap passes into these energies.", "At a charge of −1 at least one starting structure didn't settle, or rearranged the whole cell, and is left out."]}, "run_times": {"this_property": ["Our DFT code, r²SCAN single point (25 atoms, 24 k-points): 17 s on 4 vCPUs (AMD EPYC).", "Our DFT code, HSE06 single point with band energies (25 atoms, 36 k-points, bands at 3 k-points): 3.5 min on 16 vCPUs (AMD EPYC).", "Our DFT code, r²SCAN single point with band energies (25 atoms, 48 k-points, bands at 4 k-points): 38 s on 4 vCPUs (AMD EPYC).", "Our DFT code, r²SCAN DFPT Γ-point phonons, permittivity and Born charges with their ground state (25 atoms, 48 k-points, further k-points of its own for the field's response): 2.1 min on 16 vCPUs (AMD EPYC).", "pydefect, finite-size charge corrections, 10 runs: 2 to 3 s each on 4 vCPUs, summing to 26 s.", "Its runs, timed or not, include those on the perfect crystal, and any on an element, but not those behind its hull of competing phases."]}}